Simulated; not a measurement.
{"what": "The least recoil energy that knocks HfF off a surface, as in sputtering and in the ion step of plasma atomic layer etching", "surface": "amorphous HfO₂ with 6.7 OH per nm², then modified (OH replaced by F: 4 in the cell, or 3.3 per nm²)", "kick": "It's given to the group HfF, led by its Hf, along the outward normal. All its atoms get the same velocity, whereas a real collision usually hits one. Of a recoil of the Hf alone, only 90% would be the motion of the group as a whole, so its threshold could be quite different.", "series": "Other records change the material, its ending, the modifier, its coverage, the kicked atoms or the angle.", "method": "Born–Oppenheimer molecular dynamics in plane-wave PAW DFT, with r²SCAN in VASP, a cutoff of 400 eV and no dipole correction. It has Γ alone, Gaussian smearing of 0.08 eV, whose free energy it follows, and the PAW files F, H, Hf_pv and O.", "search": "The kicked atoms are given one common velocity, and the rest start still, at 0 K. Velocity Verlet moves them on VASP's forces, with no thermostat and a time step that keeps each move under about 0.1 Å. As bonds stretch, the electrons are solved again from spin-polarised starts, and a lower state is taken. A trial near the threshold then goes back to about where that state became the lower. The energy that it still gains is added to the outward motion of the kicked atoms and their ligands. A trial ends once the leading atom has turned back, or has come clear, with whatever it carries, by 2.5 Å more than the covalent radii's sum and at least 4 Å, or by 0.8 Å less once it's over the whole slab and pulled by under 0.2 eV/Å. One that does neither in 1.6 ps or 700 steps, or that nears the slab's next image, counts as not leaving. One that is clear counts as leaving if it has energy to spare. That is its kinetic energy along the normal, less the binding that remains and the numerical drift of the total energy, of which a hot molecule, or one with atoms that weren't kicked, is charged only its rise's share. The binding comes from the slab and the fragment calculated apart, each neutral and as it stands. Kicks are tried until one that takes it off and one that doesn't lie within 6%. That assumes that a stronger kick never does less, which can fail where the atom runs into others or can take them with it. Where that seemed likely, a weaker kick was tried too.", "limits": "This is one site and one direction, and counts only the first flight. What leaves is taken to be neutral, and the electrons stay in their lowest state that was found. Their total spin is free to change, which a real flight may be too quick for, and would then cost more. There are no vibrations, which would spread the threshold, and no spin–orbit coupling, which would lower it for a heavy open-shell atom. It isn't the ion energy at which sputtering begins, since an ion passes on only part of its energy, and that has to be turned outwards.", "check_against_measurements": "Three thresholds in r²SCAN were checked against electron-beam damage. A threshold's largest part is the energy to free an atom, which was checked by 24 elements' cohesive energies, without zero-point or spin–orbit terms. In r²SCAN those are a mean of 0.36 eV (6%) off, and the differences between elements 0.51 eV (25%), of which 94% have the right sign. The three thresholds meet the marks that were set beforehand, and those differences miss theirs, of 20%. Neither check has a surface of this sort, so it's unchecked.", "slab": "Hf₂₈F₄H₁₀O₅₉, over 119 Å². The slab was cut from a glass that the learned potential PET-MAD-S 1.6 quenched from the melt, and that r²SCAN+rVV10 relaxed to zero stress. Its lower part is held, and carries three split water molecules. That potential placed the water, and annealed the slab, and r²SCAN+rVV10 then chose among several forms. Of the surface before its modification: This is one patch of 1.2 nm² of one glass, whose sites differ from each other and from other patches'. The modified layer is the lowest, in r²SCAN+rVV10 in our DFT code, of those that learned potentials proposed after 5,168 trial structures. A plasma leaves a layer that is less ordered, and often thicker. Its lattice is r²SCAN+rVV10's, from our DFT code. Its free atoms were relaxed in r²SCAN in VASP, to a largest force of 0.02 eV/Å.", "threshold_in_r²SCAN": {"eV": 19.8, "between_eV": [19.47, 20.54], "found": "where the spare energy vanishes, by interpolation", "the_Hf_leaves_just_above_it_as": "HfF(OH)₂", "note": "After a kick of 19.47 eV, HfF(OH)₂ comes clear, but too slowly along the normal to get away. It then still has 1.1 eV of sideways motion, and wasn't followed further, so it might bounce off, and a kick under this threshold remove it in the end."}, "the_kicked_atoms": {"about": "In r²SCAN, before the kick. Bonds are judged by distance, up to 1.25 times the covalent radii's sum, but none is counted between a compound's cations, and only one for an H on a non-metal. Bader's charges scatter by about 0.1 e between like atoms.", "kicked_mass_Da": 197.5, "depth_of_the_Hf_under_the_highest_atom_Å": 1.91, "bonds_to_the_rest_Å": {"Hf–O": [1.98, 2.08, 2.14, 2.2], "Hf–F": [2.1]}, "bonds_within_the_group_Å": {"Hf–F": [1.92]}, "Bader_charges_e": {"the_kicked_Hf": 2.69, "the_whole_group": 1.98, "mean_of_the_atoms_that_hold_it": {"F": -0.76, "O": -1.29}}, "the_slab's_gap_on_these_k_points_eV": 4.35}, "frozen_removal_energy": {"about": "The energy to take the kicked atoms far away with every atom frozen, theirs and the slab's, as single points on the r²SCAN structure. The slab and the free atoms are each neutral, and each the lowest that a few starting spins led to. The other methods start from r²SCAN's electronic states, and only rVV10 has long-range dispersion. Nothing relaxes, so it's more than a desorption energy.", "eV": {"r²SCAN": 20.23, "r²SCAN+rVV10": 20.5, "PBEsol": 20.11, "RPBE": 18.07, "HSE06": 20.17}, "the_methods": "agree that it costs energy", "spread_eV": 2.43, "spread_%_of_r²SCAN's": 12.0, "moments_in_r²SCAN_μB": {"free HfF": 1, "the slab that is left": 3.0}}, "trials_in_r²SCAN": [{"kick_eV": 16.0, "outcome": "the Hf turned back", "after_fs": 219, "steps_calculated": 146, "highest_rise_of_the_group's_centre_Å": 2.72, "drift_of_the_total_energy_%_of_the_kick": 3.3}, {"kick_eV": 19.47, "outcome": "HfF(OH)₂ comes clear, but would fall back", "after_fs": 261, "steps_calculated": 228, "highest_rise_of_the_group's_centre_Å": 4.02, "kinetic_energy_along_the_normal_eV": 0.43, "binding_that_remains_eV": 0.66, "spare_eV": -0.33, "gained_by_changes_of_spin_state_eV": 0.04, "drift_of_the_total_energy_%_of_the_kick": 2.6}, {"kick_eV": 20.54, "outcome": "HfF(OH)₂ leaves", "after_fs": 235, "steps_calculated": 170, "highest_rise_of_the_group's_centre_Å": 4.35, "kinetic_energy_along_the_normal_eV": 1.16, "binding_that_remains_eV": 0.41, "spare_eV": 0.6, "gained_by_changes_of_spin_state_eV": 0.02, "drift_of_the_total_energy_%_of_the_kick": 2.4}, {"kick_eV": 21.67, "outcome": "HfF(OH)₂ leaves", "after_fs": 221, "steps_calculated": 156, "highest_rise_of_the_group's_centre_Å": 4.65, "kinetic_energy_along_the_normal_eV": 2.08, "binding_that_remains_eV": 0.6, "spare_eV": 1.34, "gained_by_changes_of_spin_state_eV": 0.04, "drift_of_the_total_energy_%_of_the_kick": 2.1}, {"kick_eV": 28.62, "outcome": "HfF(OH)₂ leaves", "after_fs": 157, "steps_calculated": 136, "highest_rise_of_the_group's_centre_Å": 5.04, "kinetic_energy_along_the_normal_eV": 8.64, "binding_that_remains_eV": 0.55, "spare_eV": 7.99, "gained_by_changes_of_spin_state_eV": 0.03, "drift_of_the_total_energy_%_of_the_kick": 0.8}], "the_slowest_flight_that_left": {"about": "In r²SCAN, after the kick of 20.54 eV. The rise, the kinetic energy and the pull are along the normal, for the centre of mass of the kicked atoms with any ligands that hung on them, less any that have broken away. Their moment is that within the PAW spheres, which hold only part of it.", "columns": ["fs", "rise_Å", "kinetic_energy_eV", "the_cell's_potential_energy_eV", "pull_back_eV_per_Å", "moment_μB"], "rows": [[11.8, 0.52, 18.79, 1.59, 5.9, 0.0], [23.8, 1.01, 15.2, 4.4, 8.51, 0.0], [38.8, 1.54, 10.29, 7.67, 9.87, 0.0], [56.8, 2.03, 5.65, 10.09, 7.7, 0.0], [80.8, 2.52, 3.16, 12.1, 4.97, 0.0], [114.94, 3.0, 1.6, 13.16, -0.21, 0.0], [155.45, 3.51, 1.63, 13.97, 1.32, 0.0], [200.75, 4.01, 1.19, 14.31, 0.01, 0.26]], "hardest_pull_eV_per_Å": 9.94, "at_a_rise_of_Å": 1.68, "as_HfF(OH)₂_comes_clear": {"angle_from_the_normal_deg": 41, "kinetic_energy_of_its_sideways_motion_eV": 0.86, "kinetic_energy_of_its_rotation_and_vibration_eV": 0.91, "kinetic_energy_of_the_slab_eV": 2.96, "largest_move_of_an_atom_of_the_slab_Å": 1.68}}, "tests_of_the_method": {"The frozen removal energy in r²SCAN on a shifted 2×2 mesh": {"eV": 20.23, "difference_eV": 0.0, "difference_%": 0.0}}, "structure": {"about": "In Å, with atoms counted from 0.", "cell": [[11.045, 0.0, 0.0], [-0.301, 10.819, 0.0], [0.0, 0.0, 27.0]], "symbols": ["O", "O", "O", "Hf", "Hf", "O", "O", "O", "Hf", "O", "Hf", "Hf", "O", "O", "O", "O", "O", "Hf", "O", "Hf", "Hf", "O", "O", "O", "O", "O", "O", "Hf", "O", "O", "Hf", "O", "Hf", "Hf", "O", "Hf", "O", "O", "O", "Hf", "O", "H", "H", "O", "H", "H", "O", "H", "H", "O", "O", "O", "O", "O", "Hf", "Hf", "O", "O", "O", "O", "O", "O", "Hf", "Hf", "O", "Hf", "O", "O", "O", "Hf", "O", "O", "O", "O", "O", "Hf", "F", "H", "H", "Hf", "O", "O", "Hf", "Hf", "O", "O", "O", "O", "Hf", "Hf", "O", "Hf", "O", "O", "H", "F", "F", "Hf", "O", "F", "H"], "positions": [[4.261, 1.958, 4.916], [9.528, 8.735, 4.066], [10.165, 4.413, 4.75], [1.026, 4.792, 4.981], [-0.088, 9.996, 4.558], [4.146, 7.474, 2.655], [6.901, 8.256, 4.61], [1.971, 3.436, 3.627], [3.057, 7.979, 4.209], [5.046, 4.194, 6.951], [2.333, 1.742, 4.914], [5.618, 2.347, 6.356], [9.872, 0.572, 5.287], [7.57, 2.533, 5.751], [1.544, 9.102, 3.87], [0.983, 5.385, 6.872], [2.018, 6.307, 4.3], [8.725, 8.243, 5.782], [9.403, 6.454, 6.39], [8.717, 4.309, 6.109], [5.617, 9.168, 6.042], [10.53, 9.066, 6.431], [4.279, 2.08, 8.061], [5.564, 0.263, 6.567], [1.72, 0.124, 5.932], [3.958, 7.954, 6.117], [6.887, 7.56, 6.973], [8.797, 1.012, 6.78], [7.66, 9.826, 6.836], [9.74, 2.813, 7.216], [-0.152, 6.857, 7.828], [7.726, 4.499, 7.956], [0.732, 10.249, 7.7], [0.517, 3.438, 7.92], [1.548, 3.061, 6.13], [6.206, 5.764, 7.69], [1.466, 8.172, 7.661], [6.846, 1.814, 8.203], [5.192, 9.052, 8.168], [3.387, 7.977, 8.179], [6.962, 5.309, 5.578], [6.879, 6.044, 4.958], [6.892, 8.544, 3.691], [1.034, 0.885, 3.479], [0.503, 1.544, 3.021], [2.618, 3.776, 3.006], [4.565, 9.685, 4.312], [4.377, 10.627, 4.22], [3.936, 6.808, 2.0], [4.2, 6.138, 8.382], [9.348, 8.107, 8.713], [10.043, 0.168, 8.219], [10.303, 5.032, 8.615], [2.85, 10.205, 8.526], [5.155, 0.314, 8.629], [7.335, 8.745, 8.743], [1.042, 1.479, 8.361], [0.022, 3.13, 10.197], [0.296, 6.905, 9.954], [6.699, 6.941, 9.398], [0.466, 9.86, 9.788], [6.637, 10.52, 9.47], [10.851, 1.038, 10.004], [10.239, 5.13, 10.597], [8.93, 1.669, 10.121], [2.331, 10.239, 10.614], [2.143, 4.025, 9.119], [7.908, 8.943, 10.767], [2.825, 8.137, 10.204], [9.913, 8.529, 10.689], [1.674, 1.256, 11.091], [9.654, 10.537, 11.399], [0.776, 5.038, 11.776], [9.04, 6.693, 11.265], [0.305, 8.077, 12.209], [1.878, 6.812, 11.394], [2.394, 9.59, 12.456], [2.849, 7.427, 13.965], [0.571, 8.729, 12.873], [4.117, 3.96, 8.901], [5.964, 4.492, 9.739], [3.929, 2.867, 10.695], [7.566, 3.062, 9.526], [4.211, 5.157, 13.048], [4.461, 0.243, 10.627], [8.396, 4.325, 10.931], [6.657, 1.967, 10.968], [5.872, 6.05, 12.461], [7.125, 5.915, 11.016], [7.94, 0.171, 11.114], [6.276, 11.043, 12.684], [1.958, 3.372, 11.111], [3.227, 5.312, 11.228], [2.889, 6.836, 13.205], [2.559, 13.585, 13.693], [5.418, 3.441, 13.025], [4.249, 5.303, 14.96], [4.991, 1.692, 11.963], [2.453, 14.329, 13.079], [4.048, 1.08, 13.561], [6.038, 10.372, 13.335]], "held_atoms": [0, 1, 2, 3, 4, 5, 6, 7, 8, 9, 10, 11, 12, 13, 14, 15, 16, 17, 18, 19, 20, 21, 22, 23, 24, 25, 26, 27, 28, 29, 30, 31, 32, 33, 34, 35, 36, 37, 38, 39, 40, 41, 42, 43, 44, 45, 46, 47, 48], "kicked_atoms": [83, 96], "direction_of_the_kick": [0, 0, 1], "moves_of_over_0.2_Å_by_the_end_of_the_trial_at_20.54_eV": {"O 50": [-0.09, 0.1, 0.19], "Hf 55": [-0.1, -0.13, 0.19], "Hf 65": [0.14, 0.14, 0.22], "O 66": [0.04, -0.39, -0.05], "O 67": [-0.18, -0.08, 0.22], "O 68": [0.08, 0.23, -0.09], "Hf 69": [-0.16, 0.12, 0.15], "O 71": [-0.19, 0.01, 0.08], "O 72": [-0.26, -0.39, 0.27], "Hf 75": [-0.08, 0.34, -0.17], "F 76": [0.03, -0.86, -0.01], "H 77": [0.97, -0.5, 4.87], "H 78": [-0.37, -0.33, 0.24], "O 80": [-0.26, -0.21, 0.03], "O 81": [-0.18, -0.02, 0.82], "Hf 82": [-0.17, -0.11, 0.13], "Hf 83": [1.09, 0.0, 4.62], "O 85": [0.12, -0.26, 0.01], "O 86": [-0.04, -0.12, 0.19], "O 87": [0.4, 0.01, 0.33], "Hf 88": [-0.01, -0.15, 0.16], "O 90": [-0.04, -0.29, 0.1], "O 92": [-0.74, 0.1, -0.46], "O 93": [1.51, 0.16, 4.84], "H 94": [0.52, 0.62, 3.91], "F 95": [-0.42, -1.22, 1.06], "F 96": [2.76, -0.43, 1.76], "Hf 97": [-0.06, -0.23, 0.39], "O 98": [1.09, 0.44, 5.18], "F 99": [-0.37, -0.91, -0.65], "H 100": [0.23, -0.29, 0.15]}}, "run_times": ["r²SCAN relaxation in VASP (101 atoms): 1,825 s on 32 vCPUs (AMD EPYC).", "single point in VASP (r²SCAN), 8 runs (95 to 101 atoms): 197 to 3,503 s each on 32 vCPUs (AMD EPYC, Intel Xeon).", "single points of a free atom or molecule in VASP, in several spin states (r²SCAN), 5 runs (2 to 6 atoms): 127 to 211 s each on 16 vCPUs (AMD EPYC).", "a leg of a r²SCAN trajectory in VASP, 22 runs (101 atoms): 1,588 to 10,430 s each on 32 vCPUs (AMD EPYC, Intel Xeon).", "single points in VASP (r²SCAN, r²SCAN+rVV10, PBEsol, RPBE), 2 runs (99 to 101 atoms): 143 to 1,042 s each on 32 vCPUs (AMD EPYC).", "single points of a free atom or molecule in VASP, in several spin states (r²SCAN, r²SCAN+rVV10, PBEsol, RPBE) (2 atoms): 134 s on 16 vCPUs (AMD EPYC).", "r²SCAN single point in VASP, with Bader's charges by critic2 (101 atoms): 213 s on 32 vCPUs (AMD EPYC).", "single points in VASP (r²SCAN, HSE06), 2 runs (99 to 101 atoms): 1,075 to 2,688 s each on 32 vCPUs (AMD EPYC).", "single points of a free atom or molecule in VASP, in several spin states (r²SCAN, HSE06) (2 atoms): 174 s on 16 vCPUs (AMD EPYC)."]}